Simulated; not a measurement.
{"formula": "Ag3SeF8", "space_group": "C222", "property": "magnetic ground state among collinear orders", "method": {"name": "r²SCAN", "program": "dft", "known_error": "On oxides and halides that come out as metals without a U in our tests, it told rightly whether a magnet has a net moment or is an antiferromagnet in 25 of 44, and gave moments to 32 of 38 that have no magnetic order. Its competing phases and elements may have used one too. Put on one zero, their energies agreed within 0.13 meV per atom in nine of ten, but about one magnetic run in fifty ended in another state."}, "notes": ["The moments are spins alone, and a site's is that within a sphere whose radius is about 0.4 of its atom's shortest bond.", "A label such as Ag1 counts that element's sites, in the structure's order.", "Without a U, r²SCAN can turn an insulating oxide or halide with moments into a metal.", "r²SCAN can give a metal moments that are too large, or that the real one lacks, and can choose the wrong order."], "caution": "Some of these results are doubtful; see the notes after them.", "structure": {"cell": {"a": 5.577, "b": 10.938, "c": 6.91}, "sites": [["Ag", "2a", 0, 0, 0], ["Ag", "4k", 0.25, 0.25, 0.7607], ["Se", "2d", 0, 0, 0.5], ["F", "4g", 0, 0.1954, 0], ["F", "4h", 0, 0.1817, 0.5], ["F", "8l", 0.2373, 0.0118, 0.7028]], "relaxed_in": "r²SCAN", "starting_structure": "a calculated one from the Alexandria database"}, "values": {"magnetic_order": "antiferromagnetic", "kind_of_order_is_decided_in_this_method": false, "net_moment_μB_per_formula_unit": 0.0, "site_moments_μB": {"Ag1": [0.28, -0.28], "Ag2": [0.15, -0.15], "F1": [0.12, -0.12]}, "list_of_orders": [{"order": "the ground state's order (spins opposed in all of the Ag2–Ag2 pairs at 4.56 Å, none of the Ag1–Ag1 pairs at 6.14 Å and all at 6.91 Å)", "energy_meV_per_magnetic_atom": -0.8}, {"order": "parallel spins", "energy_meV_per_magnetic_atom": 0}, {"order": "spins opposed in all of the Ag1–Ag1 pairs at 6.14 Å and all at 6.91 Å (0.3 μB on only 1/3 of the Ag)", "energy_meV_per_magnetic_atom": 3.2}]}, "ground_state": {"method": "r²SCAN", "program": "dft", "energy_above_hull_meV_per_atom": 112}, "notes_on_the_results": {"notes": ["By their coarse meshes of k-points, the list's energies can be several meV off.", "The magnetic order is undecided, since the lowest states are too close to rank with confidence. One of them has a net moment of 1.0 μB per formula unit, and the values are for another. Spins are parallel out to 4.33 Å, and opposed in all of the Ag2–Ag2 pairs at 4.56 Å and in none of the Ag1–Ag2 pairs at 5.26 Å. The spins form (001) layers 1.6 to 3.6 Å apart, three up and three down. The pairs that F bridges at over 140° are Ag–F–Ag at 4.33 Å (149°), all parallel; and Ag–F–Ag at 4.56 Å (144°), all opposed.", "This is the lowest state found from ten collinear starts. The list's distances and energies, per Ag, are from rougher runs with fewer k-points, on the structure relaxed from parallel spins. With the full k-points, and relaxed only where that promised a gain, this state lies 0.3 meV per Ag below parallel spins. Relaxing this order promised next to no gain, so its structure is the one to which the parallel start relaxed. The list leaves out further states, from +5.2 up.", "The ground state's Fermi level lies about 0.2 eV below a gap of about 2.8 eV, with 2 holes between them for every 24 atoms."]}}